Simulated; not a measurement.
{"material": "amorphous SiO₂/largely crystalline HfO₂ with an oxide layer of 75% La and 25% Tl", "family": "dipole layers between amorphous silica and largely crystalline hafnia", "design": {"dopant": "Tl", "codopant": "La", "share": 75}, "added_cations_1e14_per_cm2": {"La": 5.44, "Tl": 1.81}, "method": "Learned potentials made this structure. NEP89 quenched the two films, and PET-MAD relaxed them, and then, with every mass set to 25 u, melted the middle of the stack at 5000 K, held it at 3200 K for 4.5 ps, cooled it to 1400 K in 9 ps and then to 100 K, and relaxed it. r²SCAN at 500 eV (PAW, Γ point, dipole correction) then relaxed it for up to 12 steps, towards 0.12 eV/Å. Atoms tagged 0 stayed where the potentials put them, and those tagged 2 moved as one body. The undoped stacks' and crystalline oxides' values were calculated beforehand in the DFT code, with the same PAW files. A threshold shift is the vacuum step of a blank, which is the same stack with a layer of HfO₂, less this stack's.", "check_against_measurements": "This method missed its check: for six elements, differences between mean shifts were 0.32 V off, where 0.25 was allowed and predicting no change gives 0.44. That supports a large change's direction, and not its size. The other quantities are unchecked. No measured shift was compared for Tl.", "limits": "There is no silicon channel, gate metal or fixed charge, and the layer was put at the interface by hand. The potentials have no explicit long-range electrostatics. PET-MAD's energies favour large dipoles more than r²SCAN's do, so it probably exaggerates differences between layers. The slab's free faces can set its gap. The melt's height is fixed by an assumed volume for each oxide, which the added thickness mostly repeats.", "note": "This is one small glass. Its step scatters from glass to glass by 0.6 to 1.2 V, depending on the layer, so only the mean of many is a prediction. A state's shares are as the DFT code divides it among the atoms, and another division would give other shares.", "zero_of_the_shifts": "The blank only adds HfO₂ to HfO₂, which should shift nothing, yet its vacuum step lies 0.26 ± 0.05 V from that of the stack with no layer, for an unknown cause. So the zero of these shifts is unsure by about that much, and those from the blank were mostly more negative than the measured ones.", "threshold_shift_of_all_cells_V": {"mean": -0.825, "standard_error": 0.069, "cells": 127, "mean_from_the_stack_with_no_layer": -0.556}, "r2SCAN": {"vacuum_step_hafnia_less_silica_eV": 0.384, "slab_gap_eV": 3.404, "highest_filled_state_shares": {"Si": 0.0, "O": 0.96, "Hf": 0.04, "Tl": 0.0, "La": 0.0}, "lowest_empty_state_shares": {"Si": 0.05, "O": 0.4, "Hf": 0.0, "Tl": 0.36, "La": 0.18}, "threshold_shift_V": -1.802, "largest_force_left_eV_per_angstrom": 0.06, "dopants": {"La": {"effective_coordination_number": 5.19, "oxygen_bond_angstrom": 2.431, "share_of_its_oxygens_on_Si": 0.5, "share_of_its_oxygens_on_Hf": 0.65}, "Tl": {"effective_coordination_number": 6.74, "oxygen_bond_angstrom": 2.833, "share_of_its_oxygens_on_Si": 0.69, "share_of_its_oxygens_on_Hf": 0.5}}, "Si_O_Si_bridges": 40, "oxygens_on_one_Si": 16, "O_O_bonds": 0}, "structure_from_the_learned_potentials": {"cell_angstrom": [10.5, 10.5, 30.0], "elements": "Si O O Si Si Si Si O O Si Si O Si O O O O O O Si O O Si O O O O Si O Si O Si O O O O O O Si O O O Si O Si O Si Si O Si O Si Si O O Si O O O O O O O Si O Si O O O O O O O O O Hf Hf Hf O O O Hf O Hf O Hf O Hf Hf Hf O O O Hf O O Hf Hf O O Hf Hf O O O Hf O O Hf O O Hf O O O O O Hf Hf O O Hf O O Hf O O Hf Hf O O O O O O O O O O O Hf O O O Tl La O La La Tl O O La La O O O O O O La O", "tags": "000110000011010101110110011001011111011101001111100011011110010010101010121212222212222122112112112121211122111211212122112212222111211211211122111111111111111111", "positions_angstrom": [[0.76, 0.581, 6.162], [4.452, 4.374, 8.328], [8.65, 3.185, 7.051], [4.52, 2.307, 14.306], [9.932, 3.861, 10.84], [4.683, 7.5, 6.861], [5.706, 1.906, 6.254], [0.191, 9.733, 6.869], [2.17, 0.05, 5.509], [8.631, 1.666, 6.462], [4.588, 8.346, 12.226], [3.237, 8.077, 13.014], [9.533, 9.768, 8.011], [7.851, 4.5, 14.523], [4.379, 6.017, 6.249], [5.864, 6.121, 15.114], [1.183, 1.844, 7.087], [0.874, 4.295, 11.369], [9.602, 2.22, 10.984], [2.489, 3.874, 15.704], [5.341, 3.475, 5.99], [5.844, 10.288, 9.586], [6.34, 7.501, 14.394], [3.704, 10.429, 7.764], [3.813, 7.754, 8.217], [5.95, 1.815, 11.286], [8.846, 4.694, 11.791], [9.352, 4.511, 7.655], [2.787, 3.875, 6.351], [6.472, 4.62, 15.363], [4.206, 8.718, 5.871], [9.833, 1.686, 14.696], [10.374, 10.033, 9.336], [10.449, 3.132, 14.222], [1.502, 8.548, 16.249], [7.928, 0.053, 11.283], [7.197, 1.58, 5.712], [5.379, 9.799, 12.072], [3.216, 4.379, 9.436], [5.529, 8.592, 15.265], [8.646, 0.603, 7.704], [3.97, 3.828, 10.78], [1.56, 3.396, 7.298], [2.054, 3.38, 8.844], [3.168, 7.553, 9.669], [5.801, 7.389, 12.814], [0.395, 9.1, 10.539], [4.367, 2.289, 11.244], [1.929, 8.512, 10.157], [7.62, 7.162, 8.01], [9.89, 1.242, 5.469], [4.726, 0.668, 8.794], [6.319, 0.207, 11.103], [3.899, 2.249, 12.765], [8.622, 8.436, 8.007], [9.319, 0.833, 11.825], [7.221, 6.763, 9.522], [3.825, 1.385, 9.98], [5.408, 3.629, 14.613], [9.582, 4.357, 9.251], [0.354, 4.46, 7.02], [10.002, 7.807, 10.705], [4.675, 0.869, 5.535], [4.265, 4.461, 6.704], [0.048, 10.189, 11.775], [3.661, 10.243, 6.139], [4.375, 7.754, 10.71], [8.454, 5.859, 7.426], [2.739, 5.926, 9.773], [5.608, 1.663, 7.871], [2.176, 4.965, 14.549], [6.298, 7.531, 7.123], [5.133, 8.303, 20.931], [6.652, 1.44, 24.529], [7.74, 4.969, 20.019], [5.214, 1.439, 23.003], [4.517, 1.347, 18.706], [10.47, 4.934, 22.999], [6.327, 10.188, 22.716], [9.097, 4.933, 24.467], [3.801, 6.694, 22.524], [10.464, 1.438, 23.0], [5.004, 6.36, 18.56], [5.212, 8.44, 23.009], [3.799, 10.192, 22.521], [7.8, 10.187, 24.101], [9.059, 3.178, 22.516], [4.054, 6.674, 20.384], [7.802, 6.686, 24.101], [7.803, 3.183, 24.099], [5.171, 1.042, 20.59], [0.052, 6.615, 13.097], [3.841, 8.444, 24.481], [9.67, 4.916, 13.898], [1.396, 5.762, 17.859], [9.053, 6.688, 22.517], [6.226, 9.849, 20.264], [9.522, 10.092, 20.245], [1.4, 8.439, 24.528], [10.44, 8.241, 20.773], [2.55, 6.688, 24.106], [9.448, 3.287, 20.343], [6.336, 3.187, 22.708], [9.058, 2.063, 16.094], [4.555, 3.364, 18.892], [8.183, 1.112, 17.704], [1.086, 3.186, 22.708], [6.658, 4.935, 24.529], [2.415, 3.859, 18.587], [6.181, 1.57, 17.439], [7.668, 10.048, 16.511], [2.552, 3.186, 24.102], [2.509, 5.23, 20.164], [3.446, 4.59, 16.821], [1.079, 6.688, 22.715], [2.61, 7.72, 19.268], [1.077, 10.189, 22.715], [1.011, 6.561, 19.656], [2.548, 10.19, 24.105], [9.093, 8.438, 24.471], [7.886, 8.545, 20.266], [5.656, 10.385, 16.248], [3.843, 1.439, 24.477], [3.808, 3.185, 22.52], [8.628, 6.685, 20.507], [6.328, 6.689, 22.718], [1.406, 4.936, 24.528], [10.464, 8.439, 23.001], [5.219, 4.936, 23.004], [5.351, 0.992, 14.62], [1.316, 3.283, 16.682], [9.962, 0.001, 18.34], [9.049, 10.189, 22.514], [2.557, 1.813, 18.751], [8.44, 2.921, 18.677], [6.653, 8.438, 24.531], [5.247, 5.132, 20.84], [5.568, 9.74, 18.458], [1.4, 1.442, 24.53], [10.185, 1.431, 20.866], [6.018, 4.684, 18.93], [7.82, 0.537, 19.723], [3.846, 4.937, 24.473], [9.093, 1.433, 24.474], [6.845, 4.051, 9.663], [3.132, 7.081, 16.931], [3.159, 2.474, 15.171], [1.523, 0.492, 17.013], [2.149, 5.93, 12.508], [7.51, 7.753, 17.428], [9.62, 6.612, 18.787], [9.904, 6.012, 15.544], [9.73, 4.48, 17.245], [8.197, 7.018, 11.628], [3.807, 0.235, 17.015], [0.293, 0.425, 15.021], [10.224, 5.208, 20.924], [6.768, 4.537, 16.958], [8.978, 1.177, 13.367], [0.459, 3.566, 19.131], [10.298, 8.309, 14.874], [7.924, 7.688, 14.122]]}, "structure_after_r2SCAN": {"cell_angstrom": [10.5, 10.5, 30.0], "elements": "Si O O Si Si Si Si O O Si Si O Si O O O O O O Si O O Si O O O O Si O Si O Si O O O O O O Si O O O Si O Si O Si Si O Si O Si Si O O Si O O O O O O O Si O Si O O O O O O O O O Hf Hf Hf O O O Hf O Hf O Hf O Hf Hf Hf O O O Hf O O Hf Hf O O Hf Hf O O O Hf O O Hf O O Hf O O O O O Hf Hf O O Hf O O Hf O O Hf Hf O O O O O O O O O O O Hf O O O Tl La O La La Tl O O La La O O O O O O La O", "tags": "000110000011010101110110011001011111011101001111100011011110010010101010121212222212222122112112112121211122111211212122112212222111211211211122111111111111111111", "positions_angstrom": [[0.76, 0.581, 6.162], [4.452, 4.374, 8.328], [8.65, 3.185, 7.051], [4.376, 1.782, 14.237], [9.882, 3.829, 10.83], [4.683, 7.5, 6.861], [5.706, 1.906, 6.254], [0.191, 9.733, 6.869], [2.17, 0.05, 5.509], [8.631, 1.666, 6.462], [4.67, 8.189, 12.165], [3.266, 8.033, 12.884], [9.533, 9.768, 8.011], [7.786, 3.991, 14.392], [4.379, 6.017, 6.249], [5.708, 5.482, 14.915], [1.183, 1.844, 7.087], [0.79, 4.289, 11.42], [9.577, 2.194, 10.952], [2.306, 3.457, 15.548], [5.341, 3.475, 5.99], [5.816, 10.221, 9.535], [6.16, 6.935, 14.365], [3.704, 10.429, 7.764], [3.813, 7.754, 8.217], [5.958, 1.678, 11.254], [8.763, 4.624, 11.761], [9.352, 4.511, 7.655], [2.787, 3.875, 6.351], [6.421, 4.041, 15.248], [4.206, 8.718, 5.871], [9.674, 1.304, 14.656], [10.39, 9.918, 9.328], [10.332, 2.755, 14.261], [1.363, 8.066, 16.273], [8.003, -0.035, 11.083], [7.197, 1.58, 5.712], [5.612, 9.56, 12.038], [3.237, 4.343, 9.47], [5.325, 7.923, 15.337], [8.646, 0.603, 7.704], [3.984, 3.722, 10.793], [1.56, 3.396, 7.298], [2.054, 3.38, 8.844], [3.223, 7.514, 9.68], [5.716, 7.072, 12.773], [0.516, 9.099, 10.566], [4.376, 2.166, 11.218], [2.044, 8.554, 10.129], [7.62, 7.162, 8.01], [9.89, 1.242, 5.469], [4.726, 0.668, 8.794], [6.379, 0.085, 11.031], [3.845, 1.892, 12.677], [8.622, 8.436, 8.007], [9.328, 0.768, 11.738], [7.3, 6.787, 9.55], [3.793, 1.331, 9.945], [5.414, 2.956, 14.599], [9.582, 4.357, 9.251], [0.354, 4.46, 7.02], [10.269, 7.745, 10.915], [4.675, 0.869, 5.535], [4.265, 4.461, 6.704], [0.15, 10.263, 11.697], [3.661, 10.243, 6.139], [4.495, 7.685, 10.627], [8.454, 5.859, 7.426], [2.766, 5.894, 9.82], [5.608, 1.663, 7.871], [1.915, 4.62, 14.469], [6.298, 7.531, 7.123], [5.148, 7.571, 20.823], [6.659, 0.703, 24.428], [7.7, 4.351, 19.802], [5.221, 0.702, 22.902], [4.419, 0.702, 18.651], [10.477, 4.197, 22.898], [6.334, 9.451, 22.615], [9.104, 4.196, 24.366], [3.808, 5.957, 22.423], [10.471, 0.701, 22.899], [4.961, 5.702, 18.466], [5.219, 7.703, 22.908], [3.806, 9.455, 22.42], [7.807, 9.45, 24.0], [9.066, 2.442, 22.415], [4.023, 5.965, 20.314], [7.809, 5.95, 24.0], [7.81, 2.447, 23.998], [5.142, 0.366, 20.493], [-0.23, 6.47, 13.296], [3.848, 7.707, 24.38], [9.594, 4.576, 13.923], [1.321, 5.165, 17.812], [9.06, 5.952, 22.416], [6.187, 9.164, 20.185], [9.492, 9.372, 20.119], [1.407, 7.702, 24.427], [10.416, 7.541, 20.695], [2.557, 5.952, 24.005], [9.473, 2.532, 20.26], [6.342, 2.45, 22.607], [8.86, 1.581, 16.052], [4.469, 2.71, 18.672], [8.115, 0.442, 17.616], [1.093, 2.449, 22.607], [6.665, 4.198, 24.428], [2.352, 3.258, 18.428], [6.11, 0.888, 17.392], [7.619, 9.427, 16.307], [2.558, 2.449, 24.001], [2.482, 4.538, 20.05], [3.334, 4.106, 16.645], [1.086, 5.951, 22.614], [2.573, 7.058, 19.275], [1.084, 9.453, 22.614], [0.96, 5.892, 19.627], [2.554, 9.453, 24.004], [9.1, 7.702, 24.371], [7.853, 7.862, 20.205], [5.562, 9.794, 16.151], [3.85, 0.702, 24.376], [3.815, 2.448, 22.419], [8.583, 5.996, 20.427], [6.334, 5.952, 22.617], [1.413, 4.199, 24.427], [10.471, 7.702, 22.9], [5.226, 4.199, 22.904], [5.046, 0.372, 14.559], [1.208, 2.783, 16.572], [9.885, -0.713, 18.161], [9.056, 9.452, 22.413], [2.473, 1.197, 18.633], [8.369, 2.201, 18.661], [6.66, 7.701, 24.43], [5.219, 4.394, 20.718], [5.573, 9.011, 18.353], [1.407, 0.705, 24.429], [10.195, 0.683, 20.748], [5.951, 4.008, 18.821], [7.793, -0.182, 19.624], [3.853, 4.2, 24.372], [9.1, 0.696, 24.373], [6.81, 4.212, 9.824], [2.999, 6.573, 16.914], [2.978, 2.048, 15.007], [1.477, -0.004, 16.837], [1.854, 6.066, 12.591], [7.061, 7.051, 17.545], [9.582, 6.017, 18.713], [9.678, 5.512, 15.647], [9.558, 3.884, 17.25], [8.324, 7.019, 11.741], [3.744, -0.434, 16.989], [0.064, -0.015, 14.958], [10.189, 4.493, 20.817], [6.736, 3.973, 16.843], [8.841, 0.952, 13.267], [0.415, 2.881, 19.016], [9.759, 7.894, 15.497], [7.745, 7.173, 14.185]]}, "run_times": ["melt and quench of 2 cells with the learned potential PET-MAD, 64 runs (162 atoms): 4,202 to 8,250 s each on 4 vCPUs (AMD EPYC).", "r²SCAN relaxation, 127 runs (162 atoms): 141 to 1,299 s each on 16 vCPUs (AMD EPYC, Intel Xeon).", "HSE06 single point, 4 runs (162 atoms): 503 to 770 s each on 16 vCPUs (AMD EPYC, Intel Xeon)."]}